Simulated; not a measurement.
{"formula": "C4H16CaCl2N8O4", "space_group": "P2_1/c", "property": "electric field gradients and quadrupole couplings", "method": {"name": "r²SCAN+rVV10", "program": "dft", "known_error": "In our tests on 74 crystals, 83 quadrupole couplings of various elements lay typically 10% from the measured ones, and within 25% four times in five, though small ones can be far off."}, "notes": ["The gradients are for atoms at rest. Vzz is the tensor's principal value of largest size. A coupling is the size of eQVzz/h, for the isotope's tabulated quadrupole moment Q (Stone, IAEA, INDC(NDS)-0833, 2021). A site's number counts its element's sites in the structure's order.", "Our tests had no ²H, and no ¹⁴N in a molecule. Where water or a CH₃, NH₃ or NH₄ group turns, a measured coupling is an average, and can be far smaller.", "The remaining notes are on the crystal's structure and ground state.", "In a crystal of molecules, the gap in r²SCAN+rVV10 was typically 35 to 45% narrower than by G₀W₀ in our tests."], "caution": "Some of these results are doubtful; see the notes after them.", "values": {"sites": {"Ca": {"Vzz_1e21_V_per_m2": 2.96, "asymmetry": 0.55, "isotope": "43Ca", "quadrupole_coupling_size_MHz": 2.92, "highest_NQR_line_MHz": 0.606}, "C1": {"Vzz_1e21_V_per_m2": 2.87, "asymmetry": 0.04}, "C2": {"Vzz_1e21_V_per_m2": 2.93, "asymmetry": 0.1}, "O1": {"Vzz_1e21_V_per_m2": 12.6, "asymmetry": 0.85, "isotope": "17O", "quadrupole_coupling_size_MHz": 7.79, "highest_NQR_line_MHz": 2.11}, "O2": {"Vzz_1e21_V_per_m2": 12.8, "asymmetry": 0.89, "isotope": "17O", "quadrupole_coupling_size_MHz": 7.93, "highest_NQR_line_MHz": 2.14}, "N1": {"Vzz_1e21_V_per_m2": -7.97, "asymmetry": 0.27, "isotope": "14N", "quadrupole_coupling_size_MHz": 3.94, "highest_NQR_line_MHz": 3.22}, "N2": {"Vzz_1e21_V_per_m2": -8.4, "asymmetry": 0.24, "isotope": "14N", "quadrupole_coupling_size_MHz": 4.15, "highest_NQR_line_MHz": 3.36}, "N3": {"Vzz_1e21_V_per_m2": -7.78, "asymmetry": 0.31, "isotope": "14N", "quadrupole_coupling_size_MHz": 3.84, "highest_NQR_line_MHz": 3.18}, "N4": {"Vzz_1e21_V_per_m2": -8.45, "asymmetry": 0.23, "isotope": "14N", "quadrupole_coupling_size_MHz": 4.18, "highest_NQR_line_MHz": 3.37}, "H1": {"Vzz_1e21_V_per_m2": 3.46, "asymmetry": 0.17, "isotope": "2H", "quadrupole_coupling_size_MHz": 0.239, "highest_NQR_line_MHz": 0.19}, "H2": {"Vzz_1e21_V_per_m2": 3.46, "asymmetry": 0.18, "isotope": "2H", "quadrupole_coupling_size_MHz": 0.239, "highest_NQR_line_MHz": 0.19}, "H3": {"Vzz_1e21_V_per_m2": 3.15, "asymmetry": 0.18, "isotope": "2H", "quadrupole_coupling_size_MHz": 0.218, "highest_NQR_line_MHz": 0.173}, "H4": {"Vzz_1e21_V_per_m2": 3.57, "asymmetry": 0.18, "isotope": "2H", "quadrupole_coupling_size_MHz": 0.247, "highest_NQR_line_MHz": 0.196}, "H5": {"Vzz_1e21_V_per_m2": 3.41, "asymmetry": 0.19, "isotope": "2H", "quadrupole_coupling_size_MHz": 0.235, "highest_NQR_line_MHz": 0.188}, "H6": {"Vzz_1e21_V_per_m2": 3.42, "asymmetry": 0.19, "isotope": "2H", "quadrupole_coupling_size_MHz": 0.237, "highest_NQR_line_MHz": 0.189}, "H7": {"Vzz_1e21_V_per_m2": 3.48, "asymmetry": 0.18, "isotope": "2H", "quadrupole_coupling_size_MHz": 0.241, "highest_NQR_line_MHz": 0.191}, "H8": {"Vzz_1e21_V_per_m2": 3.62, "asymmetry": 0.18, "isotope": "2H", "quadrupole_coupling_size_MHz": 0.25, "highest_NQR_line_MHz": 0.199}, "Cl": {"Vzz_1e21_V_per_m2": 1.97, "asymmetry": 0.85, "Vzz_axis": "at 14° to the line to its nearest atom, an H", "isotope": "35Cl", "quadrupole_coupling_size_MHz": 3.89, "highest_NQR_line_MHz": 2.17}}}, "structure": {"cell": {"a": 8.063, "b": 12.453, "c": 7.56, "beta": 113.24}, "sites": [["Ca", "2a", 0, 0, 0], ["C", "4e", 0.1238, 0.0995, 0.6598], ["C", "4e", 0.297, 0.6981, 0.5032], ["O", "4e", 0.0458, 0.1054, 0.775], ["O", "4e", 0.1523, 0.6438, 0.4393], ["N", "4e", 0.123, 0.1836, 0.5484], ["N", "4e", 0.2149, 0.0113, 0.6493], ["N", "4e", 0.2972, 0.6985, 0.9556], ["N", "4e", 0.4545, 0.6529, 0.6157], ["H", "4e", 0.0481, 0.2485, 0.5501], ["H", "4e", 0.1674, 0.1751, 0.4412], ["H", "4e", 0.1803, 0.6657, 0.8609], ["H", "4e", 0.2074, 0.5541, 0.2248], ["H", "4e", 0.2681, 0.0063, 0.5485], ["H", "4e", 0.4125, 0.6548, 0.0062], ["H", "4e", 0.4511, 0.5787, 0.6687], ["H", "4e", 0.4356, 0.1993, 0.8177], ["Cl", "4e", 0.3189, 0.0718, 0.2802]], "relaxed_in": "r²SCAN+rVV10", "starting_structure": "a calculated one from the Materials Project"}, "ground_state": {"method": "r²SCAN+rVV10", "program": "dft", "energy_above_hull_meV_per_atom": 11, "magnetic_order": "none"}, "notes_on_the_results": {"notes": ["By Löwdin's projections, Cl's p orbital along the axis of Vzz holds 1.86 electrons, and the two across it 1.90 each on average. These counts move charge from anions to cations, so they compare only between sites with like neighbours, and to about 0.03 electron. In our tests an imbalance of under 0.2 electron followed the gradient poorly.", "Where the asymmetry is near 1, Vzz's sign and axis say little."]}, "run_times": {"this_property": ["r²SCAN+rVV10 single point with electric field gradients (70 atoms, 60 k-points): 32 s on 16 vCPUs (Intel Xeon).", "r²SCAN+rVV10 single point (70 atoms, 60 k-points): 86 s on 16 vCPUs (Intel Xeon).", "Together these used 31 vCPU-minutes."]}}